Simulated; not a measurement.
{"formula": "Y2Sc4C3S3", "space_group": "C2/c", "property": "electric field gradients and quadrupole couplings", "method": {"name": "r²SCAN", "program": "dft", "known_error": "In our tests on 74 crystals, 83 quadrupole couplings of various elements lay typically 10% from the measured ones, and within 25% four times in five, though small ones can be far off."}, "notes": ["The gradients are for atoms at rest. Vzz is the tensor's principal value of largest size. A coupling is the size of eQVzz/h, for the isotope's tabulated quadrupole moment Q (Stone, IAEA, INDC(NDS)-0833, 2021). A site's number counts its element's sites in the structure's order."], "caution": "Some of these results are doubtful; see the notes after them.", "structure": {"cell": {"a": 10.617, "b": 6.127, "c": 12.784, "beta": 105.97}, "sites": [["Y", "8f", 0.0476, 0.0831, 0.8923], ["Sc", "8f", 0.1171, 0.4187, 0.1001], ["Sc", "8f", 0.2156, 0.4165, 0.3999], ["C", "4c", 0.25, 0.25, 0], ["C", "8f", 0.0875, 0.2625, 0.5], ["S", "4e", 0, 0.5669, 0.25], ["S", "8f", 0.1751, 0.0922, 0.2498]], "relaxed_in": "r²SCAN", "starting_structure": "a calculated one from the Open Quantum Materials Database"}, "values": {"sites": {"Y": {"Vzz_1e21_V_per_m2": -1.59, "asymmetry": 0.49}, "Sc1": {"Vzz_1e21_V_per_m2": -0.91, "asymmetry": 0.66, "Vzz_axis": "towards a neighbouring C", "isotope": "45Sc", "quadrupole_coupling_size_MHz": 4.82, "highest_NQR_line_MHz": 0.985}, "Sc2": {"Vzz_1e21_V_per_m2": -0.9, "asymmetry": 0.66, "Vzz_axis": "towards a neighbouring C", "isotope": "45Sc", "quadrupole_coupling_size_MHz": 4.77, "highest_NQR_line_MHz": 0.976}, "C1": {"Vzz_1e21_V_per_m2": -0.51, "asymmetry": 0.97}, "C2": {"Vzz_1e21_V_per_m2": 0.49, "asymmetry": 0.2}, "S1": {"Vzz_1e21_V_per_m2": 2.01, "asymmetry": 0.63, "isotope": "33S", "quadrupole_coupling_size_MHz": 3.38, "highest_NQR_line_MHz": 1.79}, "S2": {"Vzz_1e21_V_per_m2": 2.21, "asymmetry": 0.58, "isotope": "33S", "quadrupole_coupling_size_MHz": 3.71, "highest_NQR_line_MHz": 1.95}}}, "ground_state": {"method": "r²SCAN", "program": "dft", "energy_above_hull_meV_per_atom": 47, "magnetic_order": "none"}, "notes_on_the_results": {"notes": ["Where the asymmetry is near 1, Vzz's sign and axis say little.", "The remaining notes are on the crystal's structure and ground state.", "In r²SCAN, a gap as narrow as this crystal's is often half the real one, or less."]}, "run_times": {"this_property": ["r²SCAN single point with electric field gradients (24 atoms, 108 k-points): 12 s on 16 vCPUs (AMD EPYC)."]}}